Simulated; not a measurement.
{"formula": "LiY2OsO6", "space_group": "P2_1/c", "property": "magnetic ground state among collinear orders", "method": {"name": "r²SCAN", "program": "dft", "known_error": "On insulators without a U in our tests, it told rightly whether a magnet has a net moment or is an antiferromagnet in 124 of 135, missed measured ordered moments by 0.4 μB on average, and gave an order to 9 of 22 that really have none. Its competing phases and elements may have used any of our builds. Put on one zero, their energies agreed within 0.13 meV per atom in nine of ten, but about one magnetic run in fifty ended in another state."}, "notes": ["The moments are spins alone, and a site's is that within a sphere whose radius is about 0.4 of its atom's shortest bond. That holds only a third to three quarters of a 4d or 5d ion's spin.", "A label such as O1 counts that element's sites, in the structure's order.", "The values with spin–orbit coupling rest on a further run, with no atom moved and the spins started along c. All the others leave it out.", "With spin–orbit coupling a gap in r²SCAN is usually too narrow, so it needn't be nearer the real one than the gap without.", "The magnetic orders were compared without spin–orbit coupling, which is strong on Os, and can change which is lowest."], "caution": "Some of these results are doubtful; see the notes after them.", "structure": {"cell": {"a": 5.278, "b": 5.688, "c": 9.164, "beta": 124.12}, "sites": [["Li", "2a", 0, 0, 0], ["Y", "4e", 0.2256, 0.0774, 0.7475], ["Os", "2d", 0.5, 0, 0.5], ["O", "4e", 0.1404, 0.1817, 0.4448], ["O", "4e", 0.2623, 0.706, 0.4359], ["O", "4e", 0.3761, 0.0455, 0.2563]], "relaxed_in": "r²SCAN", "starting_structure": "a calculated one from the Open Quantum Materials Database"}, "values": {"magnetic_order": "antiferromagnetic", "kind_of_order_is_decided_in_this_method": true, "net_moment_μB_per_formula_unit": 0.0, "site_moments_μB": {"Os": [1.35, -1.35], "O1": [0.13, -0.13], "O2": [0.11, -0.11], "O3": [0.11, -0.11]}, "with_spin_orbit": {"sizes_of_spin_moments_μB": {"Os": 1.3}}, "without_it_on_the_same_k_points": {"sizes_of_spin_moments_μB": {"Os": 1.35}}, "list_of_orders": [{"order": "the ground state's order (spins opposed in all of the Os–Os pairs at 5.28 Å, half at 5.39 Å and all at 5.69 Å)", "energy_meV_per_magnetic_atom": -19.6}, {"order": "spins opposed in none of the Os–Os pairs at 5.28 Å, all at 5.39 Å and none at 5.69 Å", "energy_meV_per_magnetic_atom": -19.2}, {"order": "spins opposed in none of the Os–Os pairs at 5.28 Å, half at 5.39 Å and all at 5.69 Å", "energy_meV_per_magnetic_atom": -18.9}, {"order": "spins opposed in all of the Os–Os pairs at 5.28 Å, none at 5.39 Å and none at 5.69 Å", "energy_meV_per_magnetic_atom": -12.0}, {"order": "parallel spins", "energy_meV_per_magnetic_atom": 0}]}, "ground_state": {"method": "r²SCAN", "program": "dft", "energy_above_hull_meV_per_atom": 0}, "notes_on_the_results": {"notes": ["By their coarse meshes of k-points, the list's energies can be several meV off.", "Spins are opposed in all of the Os–Os pairs at 5.28 Å and in half at 5.39 Å. The spins form alternating (1 1 −1) layers, 3.9 Å apart.", "This is the lowest state found from nine collinear starts. The list's distances and energies, per Os, are from rougher runs with fewer k-points, on the structure relaxed from parallel spins. With the full k-points, and relaxed only where that promised a gain, this state lies 19.6 meV per Os below parallel spins. Relaxing this order promised next to no gain, so its structure is the one to which the parallel start relaxed. The list leaves out further states, from −11.1 up.", "By our own fit to the orders' energies, the couplings compete. So a non-collinear order, which this search leaves out, may be lower.", "The ground state's band edges weren't searched for again with spin–orbit coupling, so its gap with that may be too wide.", "Without a U, the gap in r²SCAN of a compound with moments on an open d shell can be several times too narrow."]}}